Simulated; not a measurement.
{"fragment": "Al(N(CH3)2)Cp", "formula": "AlC7H11N", "abbreviations": {"Cp": "cyclopentadienyl, C5H5"}, "face": "γ-TiAl(110)", "about": "Part of a network of reactions for the thermal atomic layer deposition of TiAl on itself. The slab was cut from the crystal at rev-vdW-DF2's lattice (a = 2.808, c = 4.064 Å), and is 8.4 Å thick, with its lowest 57% of atoms held and Al outermost. Its indices are those of the usual four-atom cell, whose a is √2 times that one. In rev-vdW-DF2 it had the lowest surface energy, by only 1 to 3%, of 8 endings of 5 low-index faces that aren't polar, each in its smallest cell, at chemical potentials midway between those of the film's equilibria with its two neighbouring solids. In rev-vdW-DF2's tests of this slab with Cl, CO and an adatom, a finer k-mesh than the energies' moved an energy of adsorption by up to 0.02 eV (1.3%), a wider cell (where the site was the same) by 0.02 eV (1.4%), and more held layers by 0.09 eV (6.0%), where the percentages are of those energies' mean size. The film is taken to be this form of the crystal, though it may grow in another, or be amorphous. The clean slab has no moment in rev-vdW-DF2, but r²SCAN+rVV10 has a magnetic state that is 5 meV an atom lower, which isn't used.", "method": "Plane-wave PAW DFT. rev-vdW-DF2 made the structures and vibrations, from starts that learned potentials proposed, and r²SCAN+rVV10, optB88-vdW and RPBE are single points on those structures. optB88-vdW is close kin to rev-vdW-DF2, so their agreement shows little, and RPBE has no dispersion, so it binds large fragments too weakly. A star marks what is adsorbed. Each fragment is alone in its cell on a clean face, where a film that grows is crowded and rough. Energies are electronic, with no zero-point energy unless they say so. The slab is Al48Ti36, with its lowest 48 atoms held, in a cell of 1.37 nm² by 27.5 Å, with a dipole correction. Its k-mesh is 2×2 shifted for structures and 3×3 for energies, which are extrapolated from a Gaussian smearing of 0.2 eV. Each energy had a search for lower electronic states. rev-vdW-DF2's also tested for a magnet, and the other methods have spin only where it found one. Free molecules and solids were relaxed in rev-vdW-DF2 too, in cells and meshes of their own, and each method has one cutoff for them and the slab. Atoms count as bonded within 1.22 times the sum of their covalent radii plus 0.1 Å, and hollows of different stacking aren't told apart. Wavenumbers are with the slab held still, so by the reduced mass the stretch of a bond to one of its atoms is too low, by up to about half where that atom is much the lighter.", "search": "The learned potential PET-MAD relaxed 64 starts, which were made by docking it at random sites. It then tried 32 changes to the lowest. Another learned potential relaxed 96 more starts. DFT relaxed 4 of the proposed structures.", "known_errors": ["Against 9 binding energies of H, O and small molecules on Ru, Rh and Ir, derived from measurements, the mean absolute error was 0.33 eV (29% of the mean size) in rev-vdW-DF2, 0.49 (43%) in r²SCAN+rVV10, 0.33 (29%) in optB88-vdW and 0.29 (25%) in RPBE. In rev-vdW-DF2, all of them were too strong. RPBE's error is mostly that of NH₃ and two alkanes, which it binds too weakly or not at all. In rev-vdW-DF2, 7 differences between them of over 0.2 eV (0.61 on average) were 25% off, and 100% had the right sign. So rev-vdW-DF2 missed our pass mark (0.2 eV and 25%, with differences under 50% off and 85% right in sign). Trends between faces are barely tested. No measured case had a halogen, a precursor or a large ligand, or was on Mo or a compound.", "In all 26 whole reactions that were checked against tabulated enthalpies (of metal halides, carbonyls and RuO₄), all four methods put the way from the gaseous precursor to the film too far uphill, by a mean 1.6 to 1.9 eV a molecule (47% to 57% of the mean size). Their spread doesn't show this error, and how it's shared among the steps is unknown.", "A random 75 early fragments were searched again, about three times as hard and from another seed. In rev-vdW-DF2 that found a state over 0.1 eV lower (3% of a mean formation energy) in 6 of them, by at most 0.8 eV. The larger ones among them had had about 50 to 65 starts on PET-MAD, where later ones have 112."], "formation_energy_eV": {"reaction": "Al(solid) + 7 CH4(g) + NH3(g) → Al(N(CH3)2)(Cp)* + 10 H2(g)", "rev-vdW-DF2": 5.33, "r²SCAN+rVV10": 6.2, "optB88-vdW": 5.13, "RPBE": 7.71, "range": "2.58 eV, 42% of their mean size (1.07 eV without RPBE)", "signs": "agree"}, "in_rev-vdW-DF2": {"bonded": "Al to 4 Al and 1 Ti; N to 1 Al", "bonds_to_the_slab_Å": {"Al1–Ti(s)": [2.61], "Al1–Al(s)": [2.69, 2.87, 2.88, 3.06], "N6–Al(s)": [2.03]}, "own_bonds_Å": {"Al1–N6": 1.99, "C2–N6": 1.48, "N6–C7": 1.48, "Al1–C13": 2.13, "C11–C13": 1.44, "C13–C15": 1.46, "C15–C17": 1.39, "C11–C19": 1.4, "C17–C19": 1.43}, "bader_charge_e": -0.74, "bader_charges_e": {"Al1": 0.93, "C2": 0.3, "N6": -1.5, "C7": 0.29, "C11": -0.1, "C13": -0.46, "C15": -0.13, "C17": -0.08, "C19": -0.2}, "work_function_eV": {"clean": 4.29, "with_it": 3.72}, "d_band_centre_of_the_bonded_atoms_when_clean_eV": 1.13, "largest_move_of_a_slab_atom_Å": 0.22, "poses_and_their_eV_above_it_on_the_structures_mesh": [["Al to 4 Al and 1 Ti; N to 1 Al", 0.0], ["Al to 4 Al and 1 Ti; N to 1 Al", 0.41]], "structure_Å": "Al1 0.00 0.00 1.36; C2 2.52 -0.36 2.90; H3 3.43 -0.97 3.01; H4 2.13 -0.14 3.92; H5 2.81 0.59 2.42; N6 1.51 -1.07 2.09; C7 1.13 -2.31 2.78; H8 0.77 -2.09 3.80; H9 0.34 -2.84 2.23; H10 2.00 -2.99 2.88; C11 -1.59 1.80 2.85; H12 -1.19 2.81 2.81; C13 -0.85 0.63 3.22; H14 0.05 0.67 3.83; C15 -1.79 -0.47 3.22; H16 -1.58 -1.50 3.52; C17 -3.03 0.01 2.80; H18 -3.94 -0.57 2.66; C19 -2.91 1.42 2.56; H20 -3.73 2.09 2.31; Ti(s) -0.18 0.21 -1.23; Al(s) 2.05 -1.26 0.14; Al(s) -2.24 -1.21 0.04; Al(s) 1.92 1.62 -0.05; Al(s) -2.25 1.63 0.07"}, "run_times": ["a search for a fragment's poses with the learned potential PET-MAD (104 atoms): 485 s on 16 vCPUs (AMD EPYC).", "relaxations with a learned potential, and not DFT (104 atoms): 28 s on one shared H100.", "rev-vdW-DF2 relaxation of a slab, 5 runs (84 to 104 atoms): 24 to 338 s each on 16 vCPUs (AMD EPYC).", "rev-vdW-DF2 single point on a slab, with a search for lower electronic states, 3 runs (84 to 104 atoms): 22 to 315 s each on 16 vCPUs (AMD EPYC).", "r²SCAN+rVV10 single point on a slab, with a search for lower electronic states, 2 runs (84 to 104 atoms): 122 to 131 s each on 16 vCPUs (AMD EPYC).", "optB88-vdW single point on a slab, with a search for lower electronic states, 2 runs (84 to 104 atoms): 37 to 47 s each on 16 vCPUs (AMD EPYC).", "RPBE single point on a slab, with a search for lower electronic states, 2 runs (84 to 104 atoms): 27 to 36 s each on 16 vCPUs (AMD EPYC).", "rev-vdW-DF2 force constants of an adsorbate by finite differences in the DFT code, 4 runs (104 atoms): 380 to 453 s each on 16 vCPUs (AMD EPYC)."]}